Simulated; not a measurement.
{"material": "amorphous Hf₀.₅Ti₀.₅O₁.₇₁N₀.₁₉ on Ga₂AsSb", "family": "amorphous insulators on silicon, germanium and other cubic channels", "design": {"channel": "Ga2AsSb", "host": "Ti", "guest": "Hf", "share": 0.5, "nitrogen": 0.1}, "what": "one periodic stack of amorphous Hf₀.₅Ti₀.₅O₁.₇₁N₀.₁₉ and Ga₂AsSb(001), with two interfaces", "formula": "Ga48Hf24Ti24As20N10O93Sb20", "method": "A stack is periodic, with two abrupt interfaces on Ga₂AsSb(001), and has no native oxide, interlayer, hydrogen or fixed charge. Both of the channel's faces end in Ga. The insulator has just enough extra anions to take the electrons of the faces' cut bonds. The channel is an unstrained, ordered cell of eight atoms, and not a random alloy. The insulator was melted and quenched between the faces by the learned potential PET-MAD, with every mass set to 25 u, under restraints that keep the channel whole, its back bonds free of anions, the anions apart and the film unpolarised. Then r²SCAN relaxed it for up to about eight steps at one k-point, with the channel's inner planes held, and lined up the two sides by the potentials at their atoms. The insulator's edges are medians over 6 cells of the glass alone, which PET-MAD quenched and r²SCAN relaxed. They are from PBE0 with 1/ε∞ of exact exchange, in one snapshot of PET-MAD's zero-point and 300 K vibrations. The channel's edges are HSE06's at r²SCAN's lattice, with the valence edge raised as spin–orbit coupling raises r²SCAN's. The code is our DFT code, but for the channel's lattice and spin–orbit shift and the glass's ε∞, which are VASP's.", "check_against_measurements": {"summary": "This method failed its check, against internal photoemission from one group on 12 channels and photoemission from seven groups on silicon. Between channels, a change in the insulator's conduction edge over the channel's valence edge was 0.68 eV off (root mean square), where 0.5 was allowed and predicting no change gives 0.70. A change of insulator was 0.69 eV off for electrons, against 0.64, and 0.87 for holes, against 0.92. Without silica, both were about twice as far off as predicting no change. Against internal photoemission, the conduction edges of insulators other than silica lay 0.5 eV too low on silicon, on average, and 0.5 eV too high on germanium. Barriers for holes were 0.7 eV too high on average, and Al₂O₃'s and HfO₂'s on silicon 0.9 to 2.3 eV too high. Nine of the alloy channels weren't compared, SiGe among them. The channel's gap, which the barrier for electrons subtracts, is unchecked, as are the density, the permittivity and the bonds.", "properties": {}}, "caveats": ["The potential feels no long-range field, and it sets where the ions near the interface end up, and so the interface's dipole. Melting eight pairs again in r²SCAN moved their mean barriers by up to 0.7 eV, and the standard errors leave that out.", "A stack has a gap if r²SCAN gives it over 0.3 eV at its one k-point. The others are averaged in, and the mean is unsound if they are the majority.", "By our own rule, a cell is partly crystallised if its cations' strongest Bragg peak is over half a perfect crystal's. Glassy ones have 0.15 to 0.4 of it, and some lie between.", "The hybrid's gaps of these glasses can miss those of real films by about 2 eV either way. Silica's is 9.9 eV against a measured 8.9 (Afanas'ev and Stesmans, 2000)."], "this_stack": {"electron_barrier_ev": 1.069, "hole_barrier_ev": 2.83, "r2scan_gap_at_one_k_point_ev": 1.045}, "mean_of_all_stacks": {"electron_barrier_ev": 1.324, "hole_barrier_ev": 2.575, "percent_with_a_gap": 100.0}, "partly_crystallised": false, "strongest_bragg_peak_of_the_cations": 0.162, "mean_atom_of_the_channel_faces": {"bonds_to_insulator_anions": 2.062, "bonds_to_insulator_cations": 0.188, "bonds_along_the_face": 0.0, "share_with_under_four_bonds": 0.0}, "largest_force_left_ev_angstrom": 0.035, "quench_ps": 13.8, "structure_from_learned_potential": {"lattice_angstrom": [[11.814, 0.0, 0.0], [0.0, 11.814, 0.0], [0.0, 0.0, 30.863]], "sites_fractional": [["Ga", 0.9842, 0.9409, 0.4873], ["Ga", 0.2596, 0.2995, 0.4772], ["Ga", 0.9984, 0.4584, 0.4848], ["Ga", 0.2695, 0.7836, 0.4956], ["Ga", 0.4913, 0.9825, 0.4664], ["Ga", 0.771, 0.2698, 0.4723], ["Ga", 0.4789, 0.4904, 0.484], ["Ga", 0.7447, 0.773, 0.4731], ["As", 0.1228, 0.38, 0.4266], ["Sb", 0.3679, 0.1385, 0.4325], ["As", 0.13, 0.8643, 0.4376], ["Sb", 0.3729, 0.6371, 0.4347], ["As", 0.6199, 0.3762, 0.4337], ["Sb", 0.8892, 0.1111, 0.4346], ["As", 0.629, 0.8803, 0.4215], ["Sb", 0.8746, 0.6141, 0.4376], ["Ga", 0.009, 0.2439, 0.3829], ["Ga", 0.2367, 0.0001, 0.3859], ["Ga", 0.0083, 0.742, 0.387], ["Ga", 0.2459, 0.5099, 0.3835], ["Ga", 0.5118, 0.2501, 0.3834], ["Ga", 0.7491, 0.0106, 0.3809], ["Ga", 0.5077, 0.7448, 0.3818], ["Ga", 0.7395, 0.4998, 0.385], ["As", 0.125, 0.125, 0.3349], ["Sb", 0.375, 0.375, 0.3349], ["As", 0.125, 0.625, 0.3349], ["Sb", 0.375, 0.875, 0.3349], ["As", 0.625, 0.125, 0.3349], ["Sb", 0.875, 0.375, 0.3349], ["As", 0.625, 0.625, 0.3349], ["Sb", 0.875, 0.875, 0.3349], ["Ga", 0.0087, 0.0, 0.2871], ["Ga", 0.2413, 0.25, 0.2871], ["Ga", 0.0087, 0.5, 0.2871], ["Ga", 0.2413, 0.75, 0.2871], ["Ga", 0.5087, 0.0, 0.2871], ["Ga", 0.7413, 0.25, 0.2871], ["Ga", 0.5087, 0.5, 0.2871], ["Ga", 0.7413, 0.75, 0.2871], ["As", 0.125, 0.375, 0.2392], ["Sb", 0.375, 0.125, 0.2392], ["As", 0.125, 0.875, 0.2392], ["Sb", 0.375, 0.625, 0.2392], ["As", 0.625, 0.375, 0.2392], ["Sb", 0.875, 0.125, 0.2392], ["As", 0.625, 0.875, 0.2392], ["Sb", 0.875, 0.625, 0.2392], ["Ga", 0.0087, 0.25, 0.1914], ["Ga", 0.2413, 0.0, 0.1914], ["Ga", 0.0087, 0.75, 0.1914], ["Ga", 0.2413, 0.5, 0.1914], ["Ga", 0.5087, 0.25, 0.1914], ["Ga", 0.7413, 0.0, 0.1914], ["Ga", 0.5087, 0.75, 0.1914], ["Ga", 0.7413, 0.5, 0.1914], ["As", 0.125, 0.125, 0.1435], ["Sb", 0.375, 0.375, 0.1435], ["As", 0.125, 0.625, 0.1435], ["Sb", 0.375, 0.875, 0.1435], ["As", 0.625, 0.125, 0.1435], ["Sb", 0.875, 0.375, 0.1435], ["As", 0.625, 0.625, 0.1435], ["Sb", 0.875, 0.875, 0.1435], ["Ga", 0.9932, 0.0143, 0.0936], ["Ga", 0.2432, 0.2446, 0.096], ["Ga", 0.0074, 0.502, 0.0951], ["Ga", 0.237, 0.7536, 0.0937], ["Ga", 0.5111, 0.9978, 0.0934], ["Ga", 0.7336, 0.257, 0.091], ["Ga", 0.5025, 0.5071, 0.0957], ["Ga", 0.7409, 0.7504, 0.0956], ["As", 0.1164, 0.3632, 0.0526], ["Sb", 0.3792, 0.1255, 0.0457], ["As", 0.114, 0.8861, 0.0502], ["Sb", 0.3731, 0.6251, 0.0425], ["As", 0.6025, 0.3849, 0.0447], ["Sb", 0.8645, 0.1394, 0.0371], ["As", 0.6215, 0.8617, 0.0445], ["Sb", 0.8674, 0.6246, 0.047], ["Ga", 0.033, 0.2426, 0.9901], ["Ga", 0.2167, 0.0229, 0.0042], ["Ga", 0.9789, 0.7812, 0.0046], ["Ga", 0.251, 0.4629, 0.0077], ["Ga", 0.4603, 0.2824, 0.9929], ["Ga", 0.7359, 0.9847, 0.9956], ["Ga", 0.5319, 0.7107, 0.9909], ["Ga", 0.7181, 0.5108, 0.9982], ["N", 0.6281, 0.5157, 0.6333], ["O", 0.6325, 0.9196, 0.8437], ["O", 0.6536, 0.7494, 0.7745], ["O", 0.25, 0.6977, 0.9266], ["O", 0.4534, 0.8444, 0.7974], ["Ti", 0.262, 0.3421, 0.7584], ["Ti", 0.0538, 0.9483, 0.8393], ["O", 0.1564, 0.4983, 0.9615], ["O", 0.3802, 0.7517, 0.6624], ["Hf", 0.5112, 0.6829, 0.8049], ["O", 0.8777, 0.3653, 0.5053], ["O", 0.7364, 0.4557, 0.8864], ["O", 0.405, 0.0579, 0.6711], ["Ti", 0.8892, 0.835, 0.9257], ["O", 0.2553, 0.9459, 0.9563], ["O", 0.6754, 0.7746, 0.615], ["Hf", 0.8839, 0.3714, 0.9167], ["O", 0.0852, 0.6635, 0.8539], ["Ti", 0.9653, 0.5797, 0.8378], ["O", 0.0987, 0.0891, 0.855], ["O", 0.9569, 0.1007, 0.7097], ["O", 0.4371, 0.9212, 0.8794], ["O", 0.9477, 0.645, 0.773], ["O", 0.9298, 0.9351, 0.8823], ["N", 0.9971, 0.7368, 0.9454], ["O", 0.3256, 0.0173, 0.8108], ["O", 0.6957, 0.5291, 0.7241], ["Ti", 0.3268, 0.6782, 0.7102], ["Ti", 0.0509, 0.649, 0.6631], ["Ti", 0.7171, 0.392, 0.8314], ["Ti", 0.5227, 0.2247, 0.8096], ["O", 0.5545, 0.5262, 0.5333], ["Hf", 0.7943, 0.0951, 0.7206], ["O", 0.5662, 0.0186, 0.5188], ["O", 0.2213, 0.8498, 0.551], ["Hf", 0.9638, 0.3346, 0.7833], ["Hf", 0.7969, 0.9492, 0.8198], ["O", 0.7496, 0.0917, 0.8549], ["O", 0.8049, 0.2103, 0.9176], ["O", 0.4118, 0.8643, 0.4981], ["N", 0.138, 0.2523, 0.7769], ["O", 0.2629, 0.4833, 0.7817], ["O", 0.1028, 0.6991, 0.6147], ["O", 0.3709, 0.5185, 0.6812], ["O", 0.5039, 0.1246, 0.8593], ["Hf", 0.233, 0.1584, 0.8253], ["O", 0.7349, 0.1968, 0.5236], ["O", 0.9592, 0.5211, 0.8935], ["O", 0.788, 0.6154, 0.5809], ["Ti", 0.5383, 0.8082, 0.641], ["O", 0.6579, 0.0009, 0.9392], ["O", 0.811, 0.2453, 0.7543], ["O", 0.1847, 0.2425, 0.5221], ["Ti", 0.5477, 0.055, 0.6537], ["N", 0.6637, 0.7709, 0.5257], ["O", 0.995, 0.3522, 0.7187], ["O", 0.2412, 0.3323, 0.6995], ["O", 0.0421, 0.4674, 0.81], ["O", 0.818, 0.6482, 0.8394], ["Ti", 0.6898, 0.8502, 0.7236], ["O", 0.5501, 0.235, 0.9492], ["O", 0.9162, 0.3932, 0.6011], ["O", 0.3387, 0.6759, 0.8286], ["Ti", 0.4897, 0.9891, 0.8234], ["Hf", 0.5302, 0.8586, 0.5463], ["N", 0.557, 0.9572, 0.6056], ["O", 0.2084, 0.4908, 0.8767], ["Hf", 0.2033, 0.3538, 0.9193], ["N", 0.7365, 0.9666, 0.7597], ["Ti", 0.9558, 0.3998, 0.659], ["Ti", 0.6625, 0.519, 0.5744], ["O", 0.2224, 0.8819, 0.6329], ["O", 0.1927, 0.8728, 0.8617], ["Ti", 0.9311, 0.8877, 0.6649], ["Ti", 0.0331, 0.7763, 0.7647], ["Hf", 0.7581, 0.6477, 0.6525], ["N", 0.019, 0.9857, 0.5436], ["O", 0.4524, 0.6245, 0.7462], ["O", 0.2072, 0.0903, 0.5941], ["O", 0.3019, 0.8314, 0.7339], ["O", 0.5689, 0.9119, 0.6894], ["Hf", 0.2749, 0.8413, 0.8018], ["Hf", 0.2861, 0.9492, 0.6861], ["Ti", 0.2446, 0.4998, 0.5489], ["Hf", 0.6397, 0.1623, 0.9055], ["O", 0.7024, 0.368, 0.577], ["O", 0.9339, 0.8446, 0.8061], ["Hf", 0.5393, 0.5301, 0.6912], ["Ti", 0.8891, 0.156, 0.8635], ["O", 0.1201, 0.9168, 0.7845], ["Ti", 0.2159, 0.5767, 0.8246], ["Hf", 0.1377, 0.2357, 0.5815], ["O", 0.2817, 0.5627, 0.6067], ["Hf", 0.7759, 0.6266, 0.7702], ["O", 0.9743, 0.2, 0.5629], ["O", 0.3391, 0.4216, 0.5072], ["O", 0.5413, 0.0959, 0.7813], ["O", 0.7971, 0.7324, 0.7138], ["O", 0.6171, 0.3378, 0.7806], ["Ti", 0.8499, 0.2984, 0.5628], ["O", 0.371, 0.2612, 0.7915], ["Hf", 0.0908, 0.2002, 0.7041], ["O", 0.2723, 0.6503, 0.5339], ["Ti", 0.9183, 0.0538, 0.5829], ["O", 0.0971, 0.488, 0.653], ["Ti", 0.1361, 0.9577, 0.5852], ["O", 0.8212, 0.4259, 0.9699], ["O", 0.9083, 0.5606, 0.6672], ["O", 0.6673, 0.1491, 0.6817], ["O", 0.3289, 0.3582, 0.9697], ["Hf", 0.6588, 0.0931, 0.5667], ["O", 0.2657, 0.2497, 0.8756], ["O", 0.8772, 0.8282, 0.5046], ["O", 0.8173, 0.4492, 0.7813], ["O", 0.0584, 0.2646, 0.645], ["O", 0.5844, 0.3605, 0.6954], ["N", 0.874, 0.302, 0.8433], ["O", 0.4468, 0.7616, 0.5884], ["O", 0.7832, 0.9685, 0.5719], ["O", 0.8014, 0.3496, 0.6768], ["Ti", 0.2467, 0.4486, 0.6502], ["Hf", 0.6948, 0.6201, 0.8846], ["Ti", 0.7188, 0.366, 0.7338], ["O", 0.1852, 0.6418, 0.6963], ["O", 0.103, 0.4802, 0.5303], ["O", 0.1492, 0.147, 0.9837], ["O", 0.1888, 0.065, 0.7065], ["O", 0.635, 0.5515, 0.82], ["N", 0.0396, 0.3046, 0.9323], ["Hf", 0.6688, 0.302, 0.6389], ["O", 0.167, 0.705, 0.7818], ["O", 0.7887, 0.1805, 0.604], ["Hf", 0.1087, 0.617, 0.9202], ["O", 0.2454, 0.3642, 0.5991], ["O", 0.0234, 0.7965, 0.7034], ["Hf", 0.2743, 0.7348, 0.5987], ["O", 0.6363, 0.6115, 0.9607], ["O", 0.7455, 0.777, 0.9094], ["Hf", 0.5868, 0.8654, 0.9044], ["O", 0.623, 0.2886, 0.8565], ["O", 0.5567, 0.7081, 0.8707], ["O", 0.4727, 0.8027, 0.9477], ["O", 0.7944, 0.9437, 0.6809], ["Hf", 0.3091, 0.847, 0.9145], ["O", 0.9246, 0.0656, 0.8134], ["O", 0.5626, 0.1831, 0.6103], ["O", 0.8637, 0.8958, 0.9795], ["N", 0.0017, 0.9849, 0.6264], ["O", 0.5988, 0.6968, 0.6821], ["Hf", 0.8007, 0.7907, 0.5647], ["O", 0.8867, 0.7689, 0.6301]]}, "structure_after_r2scan": {"lattice_angstrom": [[11.814, 0.0, 0.0], [0.0, 11.814, 0.0], [0.0, 0.0, 30.863]], "sites_fractional": [["Ga", 0.9875, 0.9423, 0.4866], ["Ga", 0.2642, 0.3005, 0.4771], ["Ga", 0.0036, 0.4595, 0.485], ["Ga", 0.278, 0.7792, 0.4943], ["Ga", 0.4957, 0.9836, 0.4674], ["Ga", 0.7758, 0.2693, 0.4725], ["Ga", 0.486, 0.4872, 0.4841], ["Ga", 0.749, 0.7745, 0.473], ["As", 0.126, 0.3806, 0.4266], ["Sb", 0.3706, 0.1377, 0.4334], ["As", 0.1329, 0.8639, 0.4375], ["Sb", 0.3784, 0.6347, 0.4351], ["As", 0.623, 0.3743, 0.434], ["Sb", 0.8912, 0.1108, 0.4345], ["As", 0.631, 0.8812, 0.4218], ["Sb", 0.8764, 0.6141, 0.4384], ["Ga", 0.0106, 0.2444, 0.383], ["Ga", 0.2372, 0.0006, 0.386], ["Ga", 0.0095, 0.7428, 0.387], ["Ga", 0.2468, 0.5109, 0.3833], ["Ga", 0.5122, 0.2493, 0.3833], ["Ga", 0.7502, 0.0116, 0.3807], ["Ga", 0.5093, 0.7462, 0.3817], ["Ga", 0.741, 0.5005, 0.385], ["As", 0.125, 0.125, 0.3349], ["Sb", 0.375, 0.375, 0.3349], ["As", 0.125, 0.625, 0.3349], ["Sb", 0.375, 0.875, 0.3349], ["As", 0.625, 0.125, 0.3349], ["Sb", 0.875, 0.375, 0.3349], ["As", 0.625, 0.625, 0.3349], ["Sb", 0.875, 0.875, 0.3349], ["Ga", 0.0087, 0.0, 0.2871], ["Ga", 0.2413, 0.25, 0.2871], ["Ga", 0.0087, 0.5, 0.2871], ["Ga", 0.2413, 0.75, 0.2871], ["Ga", 0.5087, 0.0, 0.2871], ["Ga", 0.7413, 0.25, 0.2871], ["Ga", 0.5087, 0.5, 0.2871], ["Ga", 0.7413, 0.75, 0.2871], ["As", 0.125, 0.375, 0.2392], ["Sb", 0.375, 0.125, 0.2392], ["As", 0.125, 0.875, 0.2392], ["Sb", 0.375, 0.625, 0.2392], ["As", 0.625, 0.375, 0.2392], ["Sb", 0.875, 0.125, 0.2392], ["As", 0.625, 0.875, 0.2392], ["Sb", 0.875, 0.625, 0.2392], ["Ga", 0.0087, 0.25, 0.1914], ["Ga", 0.2413, 0.0, 0.1914], ["Ga", 0.0087, 0.75, 0.1914], ["Ga", 0.2413, 0.5, 0.1914], ["Ga", 0.5087, 0.25, 0.1914], ["Ga", 0.7413, 0.0, 0.1914], ["Ga", 0.5087, 0.75, 0.1914], ["Ga", 0.7413, 0.5, 0.1914], ["As", 0.125, 0.125, 0.1435], ["Sb", 0.375, 0.375, 0.1435], ["As", 0.125, 0.625, 0.1435], ["Sb", 0.375, 0.875, 0.1435], ["As", 0.625, 0.125, 0.1435], ["Sb", 0.875, 0.375, 0.1435], ["As", 0.625, 0.625, 0.1435], ["Sb", 0.875, 0.875, 0.1435], ["Ga", 0.9934, 0.0143, 0.094], ["Ga", 0.2449, 0.2432, 0.0966], ["Ga", 0.0083, 0.5007, 0.0953], ["Ga", 0.2386, 0.7519, 0.0944], ["Ga", 0.5109, 0.998, 0.0935], ["Ga", 0.7336, 0.2564, 0.0914], ["Ga", 0.5026, 0.5076, 0.0957], ["Ga", 0.7415, 0.7498, 0.096], ["As", 0.1184, 0.3608, 0.0523], ["Sb", 0.3791, 0.1251, 0.0454], ["As", 0.1152, 0.8824, 0.0518], ["Sb", 0.3755, 0.6258, 0.042], ["As", 0.6044, 0.3844, 0.0451], ["Sb", 0.8661, 0.1416, 0.0374], ["As", 0.6217, 0.86, 0.0443], ["Sb", 0.869, 0.6241, 0.0473], ["Ga", 0.0376, 0.2407, 0.9903], ["Ga", 0.2174, 0.0168, 0.0061], ["Ga", 0.9793, 0.7818, 0.0063], ["Ga", 0.2549, 0.4621, 0.0088], ["Ga", 0.4656, 0.2812, 0.9937], ["Ga", 0.7394, 0.9848, 0.9976], ["Ga", 0.5379, 0.7085, 0.991], ["Ga", 0.7228, 0.5095, 0.999], ["N", 0.639, 0.5102, 0.6337], ["O", 0.6402, 0.9201, 0.8444], ["O", 0.6618, 0.7495, 0.7753], ["O", 0.2574, 0.6991, 0.9282], ["O", 0.461, 0.8445, 0.7986], ["Ti", 0.2733, 0.3419, 0.7592], ["Ti", 0.0624, 0.9504, 0.8404], ["O", 0.161, 0.5006, 0.9625], ["O", 0.3876, 0.7578, 0.664], ["Hf", 0.52, 0.6825, 0.8058], ["O", 0.8848, 0.3637, 0.5055], ["O", 0.7453, 0.456, 0.8867], ["O", 0.4174, 0.0565, 0.6738], ["Ti", 0.8962, 0.8393, 0.9272], ["O", 0.2689, 0.9434, 0.9589], ["O", 0.6851, 0.7733, 0.6154], ["Hf", 0.8921, 0.3727, 0.9182], ["O", 0.0922, 0.6658, 0.8554], ["Ti", 0.9727, 0.5816, 0.8392], ["O", 0.1069, 0.0932, 0.855], ["O", 0.9696, 0.1046, 0.7114], ["O", 0.4463, 0.923, 0.8806], ["O", 0.9542, 0.6476, 0.7739], ["O", 0.9399, 0.9387, 0.884], ["N", 0.0031, 0.74, 0.9463], ["O", 0.3345, 0.0181, 0.8117], ["O", 0.7021, 0.5269, 0.7256], ["Ti", 0.3373, 0.6805, 0.7113], ["Ti", 0.063, 0.6452, 0.6655], ["Ti", 0.727, 0.3916, 0.832], ["Ti", 0.5324, 0.2245, 0.8112], ["O", 0.562, 0.5225, 0.5335], ["Hf", 0.8076, 0.0942, 0.7213], ["O", 0.5723, 0.0195, 0.5198], ["O", 0.2273, 0.8458, 0.5501], ["Hf", 0.9738, 0.3354, 0.7836], ["Hf", 0.8051, 0.9492, 0.8214], ["O", 0.759, 0.0903, 0.8568], ["O", 0.8139, 0.212, 0.9184], ["O", 0.4175, 0.8647, 0.4989], ["N", 0.1489, 0.253, 0.7773], ["O", 0.2715, 0.4826, 0.7829], ["O", 0.1135, 0.6997, 0.6175], ["O", 0.3816, 0.5172, 0.6803], ["O", 0.5112, 0.1257, 0.8605], ["Hf", 0.2433, 0.1605, 0.8268], ["O", 0.7442, 0.1953, 0.5241], ["O", 0.967, 0.5226, 0.8947], ["O", 0.7949, 0.6127, 0.5807], ["Ti", 0.5485, 0.8079, 0.6414], ["O", 0.6654, 0.0011, 0.9398], ["O", 0.8201, 0.2456, 0.7548], ["O", 0.1873, 0.2476, 0.5223], ["Ti", 0.5586, 0.0555, 0.655], ["N", 0.6691, 0.7721, 0.5262], ["O", 0.0047, 0.3523, 0.7192], ["O", 0.2524, 0.3315, 0.7002], ["O", 0.0496, 0.4698, 0.8103], ["O", 0.8253, 0.6479, 0.8402], ["Ti", 0.7011, 0.8501, 0.7247], ["O", 0.5586, 0.2358, 0.9504], ["O", 0.9254, 0.3907, 0.6018], ["O", 0.3466, 0.676, 0.8291], ["Ti", 0.498, 0.9893, 0.8246], ["Hf", 0.5357, 0.859, 0.5467], ["N", 0.5661, 0.9565, 0.6069], ["O", 0.2153, 0.4942, 0.8774], ["Hf", 0.2105, 0.3583, 0.9203], ["N", 0.7492, 0.9658, 0.7607], ["Ti", 0.9656, 0.3989, 0.6597], ["Ti", 0.671, 0.5158, 0.5744], ["O", 0.233, 0.8831, 0.6317], ["O", 0.202, 0.8754, 0.8627], ["Ti", 0.9423, 0.8834, 0.6642], ["Ti", 0.041, 0.7778, 0.7661], ["Hf", 0.767, 0.646, 0.652], ["N", 0.0265, 0.9846, 0.5432], ["O", 0.4604, 0.6257, 0.7467], ["O", 0.2196, 0.0883, 0.5909], ["O", 0.3083, 0.832, 0.7351], ["O", 0.5828, 0.9101, 0.69], ["Hf", 0.2833, 0.8425, 0.8031], ["Hf", 0.2973, 0.9461, 0.6856], ["Ti", 0.2519, 0.498, 0.5491], ["Hf", 0.649, 0.1632, 0.907], ["O", 0.7117, 0.3655, 0.5767], ["O", 0.9435, 0.8453, 0.8086], ["Hf", 0.5489, 0.5268, 0.6914], ["Ti", 0.8986, 0.1567, 0.8646], ["O", 0.1277, 0.9173, 0.7855], ["Ti", 0.2225, 0.5779, 0.8251], ["Hf", 0.1476, 0.2337, 0.5819], ["O", 0.2883, 0.5622, 0.607], ["Hf", 0.783, 0.6253, 0.771], ["O", 0.9839, 0.1986, 0.5643], ["O", 0.3458, 0.4208, 0.5069], ["O", 0.5521, 0.0958, 0.7829], ["O", 0.8036, 0.7291, 0.7139], ["O", 0.6264, 0.3371, 0.7816], ["Ti", 0.8596, 0.2966, 0.5626], ["O", 0.3803, 0.26, 0.7927], ["Hf", 0.1042, 0.2007, 0.7046], ["O", 0.2838, 0.6484, 0.5348], ["Ti", 0.9274, 0.0514, 0.583], ["O", 0.1082, 0.4865, 0.654], ["Ti", 0.1467, 0.956, 0.5838], ["O", 0.8271, 0.425, 0.9709], ["O", 0.9186, 0.5598, 0.6679], ["O", 0.6812, 0.1466, 0.6821], ["O", 0.3327, 0.3566, 0.9706], ["Hf", 0.6673, 0.0923, 0.5672], ["O", 0.2723, 0.2539, 0.8765], ["O", 0.8829, 0.8285, 0.5044], ["O", 0.8265, 0.4482, 0.782], ["O", 0.0708, 0.2648, 0.6456], ["O", 0.5946, 0.3568, 0.6958], ["N", 0.8819, 0.3023, 0.8437], ["O", 0.4564, 0.7608, 0.5897], ["O", 0.7917, 0.9672, 0.5725], ["O", 0.8116, 0.3485, 0.6774], ["Ti", 0.2579, 0.4469, 0.6499], ["Hf", 0.7016, 0.6203, 0.8861], ["Ti", 0.7269, 0.3645, 0.7343], ["O", 0.1957, 0.6387, 0.6991], ["O", 0.1105, 0.4836, 0.5299], ["O", 0.1322, 0.1253, 0.9834], ["O", 0.1992, 0.0633, 0.7042], ["O", 0.6427, 0.5507, 0.8204], ["N", 0.0481, 0.3052, 0.9331], ["Hf", 0.6799, 0.3024, 0.6389], ["O", 0.1732, 0.7054, 0.7834], ["O", 0.7975, 0.1795, 0.6039], ["Hf", 0.1159, 0.6204, 0.9214], ["O", 0.2562, 0.3628, 0.5988], ["O", 0.0321, 0.7943, 0.7042], ["Hf", 0.2834, 0.7337, 0.5983], ["O", 0.6425, 0.6097, 0.96], ["O", 0.7549, 0.7771, 0.9097], ["Hf", 0.5952, 0.8661, 0.9053], ["O", 0.633, 0.2877, 0.8575], ["O", 0.5655, 0.7089, 0.8711], ["O", 0.4812, 0.8011, 0.9477], ["O", 0.8097, 0.9426, 0.6823], ["Hf", 0.3194, 0.8472, 0.9162], ["O", 0.9317, 0.0664, 0.8142], ["O", 0.5729, 0.1822, 0.6116], ["O", 0.8675, 0.8956, 0.9814], ["N", 0.0129, 0.983, 0.6261], ["O", 0.6058, 0.6918, 0.6809], ["Hf", 0.8077, 0.7894, 0.5644], ["O", 0.8943, 0.7679, 0.6291]]}, "definitions": "The barrier for holes is the channel's valence edge less the insulator's, and that for electrons is the insulator's conduction edge less the channel's. By our own rule, the glass's valence edge passes over one filled level for every 20 anions, which in oxides usually puts it 0.2 to 0.7 eV under the highest, and with nitrogen can put it further. Its conduction edge passes over up to as many empty levels that are spread over fewer than ten atoms.", "run_times": ["r²SCAN and HSE06 on the channel's crystal in our DFT code (8 atoms): 91 s on 16 vCPUs (AMD EPYC).", "melt, quench and vibrations of the glass with PET-MAD, 6 runs (99 atoms): 1,106 to 1,254 s each on 4 vCPUs (Intel Xeon).", "r²SCAN relaxation of the glass in our DFT code, 6 runs (99 atoms): 275 to 883 s each on 16 vCPUs (AMD EPYC, Intel Xeon).", "levels of the glass in our DFT code, once with HSE06 and twice with dielectric-dependent PBE0, 6 runs (99 atoms): 352 to 771 s each on 16 vCPUs (AMD EPYC).", "melt and quench of the insulator on the channel with PET-MAD, 10 runs (239 atoms): 547 to 1,084 s each on 16 vCPUs (AMD EPYC, Intel Xeon).", "r²SCAN relaxation of the stack in our DFT code, 10 runs (239 atoms): 339 to 561 s each on 16 vCPUs (AMD EPYC, Intel Xeon)."]}